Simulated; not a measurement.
{"formula": "Sc3Ga5O12", "space_group": "Ia-3d", "property": "point defect", "of": {"defect": "F on O's site"}, "method": {"name": "r²SCAN supercell at one k-point, searched from several starting structures in PBEsol, corrected for its size, and set against HSE06's band edges", "program": "VASP 6.6.1, with our DFT code for the band edges and the permittivity, and pydefect 0.10.1 for the correction"}, "notes": ["Charges from +1 to −1 were calculated, in a supercell of 80 atoms whose images lie 10.3 Å apart. There, at one mean-value k-point, away from Γ, VASP relaxed twelve defect structures with PBEsol, and then, with r²SCAN, the best at each charge that the defect held. A relaxation stops, often at its first step in the second functional, once it is predicted to gain under 4 meV more in the first or 8 meV in the second, and that gain is counted. One that runs out of steps may have up to 50 meV left. The size correction (after Kumagai and Oba) uses a static permittivity of 21.", "The remaining notes are on the crystal's structure and ground state.", "The gap in r²SCAN is typically 20 to 30% too narrow, by our tests."], "caution": "Some of these results are doubtful; see the notes after them.", "values": {"host_band_gap_eV": 5.45, "stable_charges": [1], "further_charges_may_be_stable": true, "transition_levels": [], "formation_energy_with_fermi_level_at_valence_band_top_eV": {"+1": -2.75}, "formation_energy_with_fermi_level_in_mid_gap_eV": -0.03, "growth_for_these_energies": {"favours_the_defect": "most", "chemical_potentials_from_elements_at_0_K_eV": {"F": -4.26, "O": -3.36}, "in_equilibrium_with": ["the phases into which the crystal would decompose, in its place", "solid ScGaO₃ from the Materials Project", "solid GaO from our own calculations", "solid ScOF from the Materials Project"]}}, "structure": {"cell": {"a": 11.95}, "sites": [["Sc", "24c", 0.125, 0, 0.25], ["Ga", "16a", 0, 0, 0], ["Ga", "24d", 0.375, 0, 0.25], ["O", "96h", 0.0242, 0.0596, 0.6519]], "relaxed_in": "r²SCAN", "starting_structure": "a calculated one from the Alexandria database"}, "ground_state": {"method": "r²SCAN", "program": "our DFT code", "energy_above_hull_meV_per_atom": 51, "magnetic_order": "none"}, "notes_on_the_results": {"notes": ["Aligned by the mean electrostatic potential, HSE06's valence-band top lies 0.73 eV below r²SCAN's, and its conduction-band bottom 0.48 eV above r²SCAN's, whose gap is 4.23 eV with the supercell's settings. Unless it is said below, a deep level stays put while those edges move, so its depth changes by that edge's shift.", "At a charge of +1, it has 2 Ga at 1.89 to 2.09 Å and 2 Sc at 2.47 to 2.59 Å, where O had 2 Ga at 1.83 to 1.97 Å and 2 Sc at 2.25 to 2.32 Å. At a charge of −1, it has 2 Sc at 2.03 to 2.26 Å, 2 Ga at 2.25 to 2.34 Å and 1 O at 2.27 Å, where O had 2 Ga at 1.83 to 1.97 Å and 2 Sc at 2.25 to 2.32 Å (of which 1 Ga is now 2.84 Å away), and lies 1.3 Å off the site, and one O atom has moved 1.0 Å away from the defect's site.", "These energies put the crystal 51 meV per atom above its competing phases of other formulas, so it is taken as level with them, which narrows the chemical potentials' range or fixes them.", "The following capture's numbers are only for information, and aren't settled, since the energy of one of its two charges isn't. At a charge of 0 the defect can capture a hole from the valence-band top, which frees 4.90 eV. The atoms then move, by 1.4 amu^½ Å in mass-weighted distance, and give 0.85 eV to phonons, so the emission peaks at 4.04 eV. Of that relaxation, 0.36 eV is the correction for the cell's size, mostly for the ions' polarisation beyond it. The motion and its forces are only those within the cell. By the forces that set off that motion, the phonons' mean energy is 65 meV, and so the Huang–Rhys factor is 13. That makes the band 0.55 eV wide at half its height in the cold, and 0.60 eV at 300 K. The two states' parabolas cross 4.8 eV up, which is the classical barrier to capture without light. Any error in HSE06's gap passes into these energies. This capture is at the level (+1/0), 4.90 eV above the valence-band top and 0.55 eV below the conduction-band bottom. That isn't among the levels above, since the state at a charge of 0 misses being stable by 0.10 eV where it comes nearest. In that state the electron traps itself. 84% of its orbital is on one Sc. The Sc's 7 bonds to O, of 2.13 to 2.34 Å, lengthen by between 0.04 and 0.13 Å, and its bond to F, of 2.47 Å, hardly changes.", "At a charge of −1, but for the move of the conduction-band bottom to HSE06's, electrons are bound hardly more deeply than in the perfect crystal, if at all, and may lie on the host. So that charge isn't counted. Whether a charge more negative than +1 is stable isn't known, since that turns on an energy that this method can't give.", "These numbers aren't settled, and are only for information. With the Fermi level at the valence-band top, the formation energy came out at 2.14 eV at a charge of 0 and 6.83 eV at −1. Counted from the valence-band top, the runs put the level (+1/−1) at 4.79 eV.", "F₂ and O₂ are taken as no richer than at 1000 K and 1 bar, and all else is at 0 K. With the Fermi level less than 2.75 eV above the valence-band top its energy is below zero, so it would form until it had pushed the Fermi level back. No growth is in equilibrium with so unstable a crystal. Its own atoms' chemical potentials are on average 0.05 eV higher than those that are used, and one element's may be many times that, which would shift the formation energies, but not the levels.", "Only the nearest neighbours are listed, so longer bonds may be left out. HSE06 often makes so wide a gap too narrow, by a few tenths of an eV or, in the widest, by over 2 eV, so levels may lie further from one edge or both than is given, and one just inside the true gap may be missed. The edges' error also passes into the formation energies of charged states, and of those with a shallow or localised carrier."], "on_the_method": {"known_error": "Twenty donors' levels were 0.15 eV from measured ones on average, but the seven deeper than 0.1 eV were 0.4 off and the worst 1.4; formation energies were 0.5 eV off for Schottky and Frenkel pairs, nearly all in halides, and a like calculation of neutral oxygen vacancies was 0.8 eV off."}}, "run_times": {"this_property": ["Our DFT code, r²SCAN single point (80 atoms, 3×3×3 k-mesh): 19 s on 4 vCPUs (Intel Xeon 6975P-C).", "Our DFT code, HSE06 single point (80 atoms, 2×2×2 k-mesh): 4.2 min on 16 vCPUs (Intel Xeon).", "Our DFT code, r²SCAN single point with band energies (80 atoms, 3×3×3 k-mesh, bands at 4 k-points): 25 s on 4 vCPUs (Intel Xeon 6975P-C).", "Our DFT code, r²SCAN DFPT Γ-point phonons, permittivity and Born charges with their ground state (80 atoms, 3×3×3 k-mesh, further k-points of its own for the field's response): 11 s on one H100 GPU.", "pydefect, finite-size charge corrections, 19 runs: 2 to 3 s each on 4 vCPUs (AMD EPYC), summing to 42 s.", "Its runs, timed or not, include those on the perfect crystal, and any on an element, but not those behind its hull of competing phases."]}}